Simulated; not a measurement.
{"material": "amorphous Zr₆₇Ti₃₃", "nominal_atomic_percent": {"Ti": 33.0, "Zr": 67.0}, "how_its_cells_were_made": "The learned potential PET-MAD-S 1.6 cooled 6 melts of about 100 atoms (starting temperature 1600 to 1800 K) at 13 to 130 K/ps, with its pressure corrected to DFT's, to 45% of their starting temperature, and then to 300 K in a few ps. VASP, in r²SCAN at one k-point, without spin, then relaxed each glass's atoms and volume at 0 K. So fast a quench leaves more disorder than a real glass has, and the composition may really crystallise or unmix.", "cells": 3, "density": {"method": "The volume that VASP's r²SCAN gave after the learned potential's quench.", "known_error": "Against 31 measured amorphous metals it was 3% high on average, and its root-mean-square error in a change was 9%.", "g_per_cm3": 5.99}, "resistivity": {"method": "Calculated by the Kubo–Greenwood formula, in r²SCAN without spin, by our plane-wave PAW DFT code, at 500 eV on a shifted 3×3×3 mesh. The formula's delta function is broadened to a half-width of 0.1 eV at 1/e of its height. The cells' conductivities are averaged over the axes and then over the cells. The structure is VASP's relaxed one, with no thermal motion, so the temperature enters only by the Fermi function. Spin–orbit coupling, localisation beyond the cell, and a real sample's impurities, voids and surfaces are left out.", "known_error": "It narrowly missed our bar on 93 measured amorphous metals with under 40% of Mn, Fe and Co. It was about 10% low on average, and the root-mean-square error of the logarithm was 26% (32% among films), against 53% for one constant. By a split made afterwards, the 71 that are based on transition metals give 21% against 28%, with 83% of clearly different pairs in the right order, where our bar is 85%. All ten that measure over 300 µΩ cm came out at 0.4 to 0.7 of that. Only one of the 93 held nitrogen, and none was a boride or phosphide of an early transition metal.", "numerical_tests": "In tests on other cells, a 4×4×4 mesh moved seven resistivities by −2 to +7%. In PBEsol, 200 atoms moved three glasses' by about 1%, and raised a better conductor's by 19%. Our own sum on VASP's matrix elements agreed within 3% in three cells, in r²SCAN and PBEsol.", "cautions": ["Some of these results are doubtful; see the notes after them."], "at_300_k_microohm_cm": 154.0, "its_standard_error_over_the_cells": 4.0, "by_cell_microohm_cm": {"1": 155.0, "2": 147.0, "3": 162.0}, "at_other_broadenings_microohm_cm": {"0.05 eV": 158.0, "0.2 eV": 148.0, "0.4 eV": 143.0}, "notes_on_the_results": {"cautions": ["In cells 1 and 2, Bragg reflections are stronger than in most of our glasses, and such partial order can lower the resistivity.", "In cell 3, the program found no broadening at which the conductivity is level at 300 K.", "Among the checked alloys that were calculated at 100 to 200 µΩ cm, one constant did as well as this method (22%), so a small difference from another such alloy may not be real."]}}, "thermal_conductivity": {"method": "The electrons' part is from the same Kubo–Greenwood sums, in r²SCAN without spin, by our plane-wave PAW DFT code. The vibrations' part is by the harmonic theory of Allen and Feldman, in r²SCAN without spin, by our plane-wave PAW DFT code. That relaxed the atoms of cells 1 and 2 again, and found the force constants by perturbation theory, at 500 eV and Γ with the levels smeared by 0.2 eV. They were interpolated to 4×4×4 wavevectors, and the theory's delta function was given a standard deviation of 0.47 meV. The structure is frozen at every temperature. Anharmonicity and the long free paths of sound waves are left out.", "known_error": "It failed our check on 17 totals from laboratories, with a root-mean-square error of the logarithm of 44%, against 42% for a guess from one resistivity for all. Without one paper's three Fe–Sn films, whose values are indirect, those are 27 and 39%. By a split made afterwards, the seven non-magnetic ones, all bulk glasses of Zr or Pd, give 9 and 15%, but are too few to judge by. The electrons' part has the resistivity's error. In five non-magnetic glasses the vibrations' part was 0.4 to 0.8 of what the measured total leaves after the Wiedemann–Franz law. Only room temperature was compared.", "cautions": ["Some of these results are doubtful; see the notes after them."], "total_at_300_k_w_per_m_k": 5.47, "electrons_part_at_300_k_w_per_m_k": 4.82, "their_lorenz_number_v2_per_k2": 2.48e-08, "vibrations_part_at_300_k_w_per_m_k": 0.65, "total_by_temperature_w_per_m_k": {"100 K": 2.11, "150 K": 2.98, "200 K": 3.82, "250 K": 4.64, "300 K": 5.47, "400 K": 7.13, "500 K": 8.83, "600 K": 10.5}, "notes_on_the_results": {"cautions": ["In cell 2, some interpolated modes away from Γ are imaginary, and are left out."]}}, "thermopower": {"method": "The same Kubo–Greenwood sums, in r²SCAN without spin, by our plane-wave PAW DFT code.", "known_error": "It isn't converged in the mesh or the broadening, and halving or doubling that flipped its sign in about a third of 270 alloys. In three papers' nine glasses, eight of them based on Ca or Ga, its sign was right, and its root-mean-square error was 4 µV/K, against 6 for guessing zero. It didn't follow their changes with composition.", "at_300_k_microvolt_per_k": 3.2, "its_standard_error_over_the_cells": 0.4, "at_other_broadenings_microvolt_per_k": {"0.05 eV": 3.6, "0.2 eV": 2.7}}, "density_of_states": {"method": "Our sums over the same levels, in r²SCAN without spin, by our plane-wave PAW DFT code, each broadened by exp(−x²/s²) with s = 0.15 eV, and counting both spins.", "known_error": "It wasn't checked against measurements. A measured Sommerfeld coefficient is larger than the bare one, by the electrons' coupling to vibrations and spins.", "at_the_fermi_level_per_ev_and_atom": 1.2, "bare_sommerfeld_coefficient_mj_per_k2_and_mole_of_atoms": 2.9, "by_depth_below_the_fermi_level_per_ev_and_atom": {"0.5 eV": 1.47, "1 eV": 1.44, "1.5 eV": 1.15, "2 eV": 0.98, "2.5 eV": 1.18, "3 eV": 0.46, "3.5 eV": 0.29, "4 eV": 0.21, "4.5 eV": 0.09, "5 eV": 0.09, "5.5 eV": 0.07, "6 eV": 0.0, "6.5 eV": 0.0, "7 eV": 0.0, "7.5 eV": 0.0, "8 eV": 0.0}}, "thermodynamics": {"method": "Our harmonic sums over the modes of cells 1 and 2, in r²SCAN without spin, by our plane-wave PAW DFT code, at constant volume and with no part for electrons or spins.", "known_error": "They weren't checked against measurements. They leave out anharmonicity, expansion, the glass transition and the configurational entropy.", "heat_capacity_j_per_g_k": {"100 K": 0.228, "150 K": 0.274, "200 K": 0.294, "250 K": 0.304, "300 K": 0.31, "400 K": 0.316, "500 K": 0.319, "600 K": 0.321}, "vibrational_entropy_at_300_k_j_per_k_and_mole_of_atoms": 37.9, "zero_point_energy_mev_per_atom": 26.5}, "notes_on_the_results": {"remarks": ["2 of the 6 melts showed Bragg peaks at first, and ended amorphous only when cooled again, faster.", "3 of the 6 melts ended with crystallites or stacked layers, and are left out."]}, "run_times": ["r²SCAN ground state and Kubo–Greenwood sums in our DFT code, 3 runs (100 atoms): 399 to 426 s each on 16 vCPUs (AMD EPYC).", "r²SCAN relaxation, perturbation theory and Allen–Feldman sums in our DFT code, 2 runs (100 atoms): 3,910 to 3,913 s each on 16 vCPUs (AMD EPYC)."]}